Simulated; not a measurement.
{"material": "amorphous SiO₂/largely crystalline HfO₂ with an oxide layer of 75% Ti and 25% Pm", "family": "dipole layers between amorphous silica and largely crystalline hafnia", "design": {"dopant": "Ti", "codopant": "Pm", "share": 25}, "added_cations_1e14_per_cm2": {"Pm": 1.81, "Ti": 5.44}, "method": "Learned potentials made this structure. NEP89 quenched the two films, and PET-MAD relaxed them, and then, with every mass set to 25 u, melted the middle of the stack at 5000 K, held it at 3200 K for 4.5 ps, cooled it to 1400 K in 9 ps and then to 100 K, and relaxed it. r²SCAN in our DFT code at 500 eV (PAW, Γ point, dipole correction) then relaxed it for up to 12 steps, towards 0.12 eV/Å. Atoms tagged 0 stayed where the potentials put them, and those tagged 2 moved as one body. The undoped stacks' and crystalline oxides' values were calculated beforehand in our DFT code, with the same PAW files. A threshold shift is the vacuum step of a blank, which is the same stack with a layer of HfO₂, less this stack's. The learned potential is poor for open 4f shells, so it melted La in place of Pm, and only the DFT relaxation tells the two apart. There Pm is trivalent, with its 4f electrons held in the core, so their levels are left out of the gap.", "check_against_measurements": "This method missed its check: for six elements, differences between mean shifts were 0.32 V off, where 0.25 was allowed and predicting no change gives 0.44. That supports a large change's direction, and not its size. The other quantities are unchecked. No measured shift was compared for Pm. Measured with Ti alone, in other stacks: about +0.25 V for 1 nm of its oxide (Maeng et al., Applied Physics Letters 96, 082905, 2010).", "limits": "There is no silicon channel, gate metal or fixed charge, and the layer was put at the interface by hand. The potentials have no explicit long-range electrostatics. PET-MAD's energies favour large dipoles more than r²SCAN's do, so it probably exaggerates differences between layers. The slab's free faces can set its gap. The melt's height is fixed by an assumed volume for each oxide, which the added thickness mostly repeats.", "note": "This is one small glass. Its step scatters from glass to glass by 0.6 to 1.2 V, depending on the layer, so only the mean of many is a prediction. A state's shares are as our DFT code divides it among the atoms, and another division would give other shares.", "caution": "Some of these results are doubtful; see the notes after them.", "zero_of_the_shifts": "The blank only adds HfO₂ to HfO₂, which should shift nothing, yet its vacuum step lies 0.26 ± 0.05 V from that of the stack with no layer, for an unknown cause. So the zero of these shifts is unsure by about that much, and those from the blank were mostly more negative than the measured ones. This layer's mean shift is negative from the blank and positive from the stack with no layer, so the calculation doesn't show which way it moves a threshold.", "threshold_shift_of_all_cells_V": {"mean": -0.133, "standard_error": 0.073, "cells": 127, "mean_from_the_stack_with_no_layer": 0.135}, "r2SCAN": {"vacuum_step_hafnia_less_silica_eV": -1.31, "slab_gap_eV": 3.142, "highest_filled_state_shares": {"Si": 0.0, "O": 0.94, "Hf": 0.05, "Ti": 0.01, "Pm": 0.0}, "lowest_empty_state_shares": {"Si": 0.0, "O": 0.25, "Hf": 0.07, "Ti": 0.67, "Pm": 0.01}, "threshold_shift_V": -0.773, "largest_force_left_eV_per_angstrom": 0.106, "dopants": {"Pm": {"effective_coordination_number": 5.75, "oxygen_bond_angstrom": 2.397, "share_of_its_oxygens_on_Si": 0.23, "share_of_its_oxygens_on_Hf": 0.85}, "Ti": {"effective_coordination_number": 4.18, "oxygen_bond_angstrom": 1.854, "share_of_its_oxygens_on_Si": 0.3, "share_of_its_oxygens_on_Hf": 0.7}}, "Si_O_Si_bridges": 43, "oxygens_on_one_Si": 10, "O_O_bonds": 0}, "structure_from_the_learned_potentials": {"cell_angstrom": [10.5, 10.5, 29.0], "elements": "Si Si Si O O Si O Si O O O O O Si O Si O Si O O O Si O O Si O O O O O Si Si Si O Si Si O Si O O O O Si O Si O O O O O Si Si O O O Si Si O O O Si O O Si O O O O O O O O Hf O O O Hf O O O O O O O O O O O Hf Hf O O O O Hf O Hf Hf Hf Hf Hf O O O O Hf O Hf O Hf Hf O O O O Hf O O Hf O Hf Hf Hf O O Hf Hf O Hf Hf O O O O Hf O O O O O O O O O O O Ti O O O Ti O O O O O O Ti Ti O O Pm Ti Pm O O Ti", "tags": "10000010011110101010001000001111110011000001101000111111111011110110100012221221221222211111122111212121121212221121112221122111221221211122122111111111111111111111111", "positions_angstrom": [[6.067, 6.315, 11.077], [4.351, 6.326, 8.793], [2.448, 8.462, 7.945], [2.838, 4.144, 6.104], [7.627, 9.33, 5.247], [5.653, 1.527, 7.694], [5.055, 0.863, 9.019], [7.677, 0.293, 5.941], [6.146, 0.677, 6.375], [9.754, 1.734, 12.461], [7.845, 4.375, 14.006], [4.518, 6.201, 10.438], [6.231, 7.735, 11.869], [7.079, 5.138, 6.047], [9.394, 9.816, 11.664], [1.261, 4.443, 6.354], [1.964, 4.35, 10.494], [0.442, 7.311, 6.295], [4.648, 9.368, 10.649], [1.574, 8.473, 6.561], [0.241, 3.421, 5.553], [9.214, 2.897, 5.87], [8.5, 2.598, 17.472], [8.537, 1.519, 5.21], [8.112, 7.9, 5.877], [5.745, 7.101, 8.635], [7.882, 7.853, 7.498], [10.353, 6.924, 7.746], [10.126, 3.361, 10.1], [1.285, 0.14, 12.583], [0.102, 7.448, 9.242], [8.798, 9.846, 10.187], [6.963, 3.866, 12.75], [0.089, 6.023, 10.014], [7.291, 6.694, 8.487], [4.309, 4.074, 6.783], [7.212, 9.532, 10.144], [4.648, 8.415, 15.06], [3.362, 9.729, 8.292], [4.557, 2.524, 7.095], [8.149, 4.062, 5.485], [8.451, 0.153, 7.359], [8.473, 1.536, 8.227], [9.468, 8.525, 9.55], [3.934, 10.422, 9.653], [7.405, 5.312, 7.639], [1.504, 8.263, 9.268], [3.285, 7.091, 7.859], [7.002, 2.208, 8.297], [9.685, 7.836, 5.442], [6.124, 9.246, 11.304], [9.627, 3.139, 11.655], [7.432, 6.273, 10.081], [0.152, 4.148, 12.483], [8.066, 3.49, 11.619], [10.17, 0.192, 12.759], [2.582, 1.003, 12.158], [9.038, 0.865, 9.613], [3.894, 0.718, 13.068], [4.376, 4.826, 8.217], [1.771, 4.049, 12.09], [6.118, 5.109, 12.142], [2.253, 2.557, 12.396], [0.64, 4.535, 9.559], [0.984, 4.418, 7.974], [2.869, 0.723, 10.567], [6.446, 10.336, 12.47], [9.368, 2.627, 7.467], [9.681, 9.955, 14.139], [7.318, 6.586, 5.312], [1.026, 5.926, 5.717], [5.529, 4.662, 5.857], [6.821, 10.173, 19.664], [3.899, 6.531, 21.967], [6.386, 1.285, 23.726], [3.899, 10.03, 21.969], [1.72, 3.224, 19.762], [6.428, 6.531, 21.769], [1.181, 6.527, 21.79], [5.506, 4.796, 20.193], [6.385, 4.782, 23.724], [3.586, 1.277, 23.787], [2.523, 4.964, 20.081], [8.826, 8.279, 23.79], [1.14, 4.778, 23.747], [6.386, 8.287, 23.719], [9.155, 3.024, 21.975], [5.347, 1.337, 20.148], [6.644, 3.212, 19.716], [0.319, 8.236, 14.807], [3.117, 3.212, 18.208], [10.49, 4.657, 20.05], [10.149, 6.388, 18.267], [6.428, 10.038, 21.765], [2.438, 6.528, 23.37], [6.902, 1.157, 15.355], [9.491, 4.453, 17.999], [6.125, 5.802, 16.455], [10.273, 1.276, 22.27], [1.618, 10.025, 19.763], [7.679, 10.029, 23.354], [7.915, 1.384, 19.684], [1.182, 10.029, 21.789], [5.835, 2.711, 17.903], [7.61, 7.291, 17.716], [2.437, 3.026, 23.37], [6.032, 2.604, 13.144], [10.27, 4.776, 22.272], [7.839, 4.811, 19.226], [7.678, 6.529, 23.357], [2.437, 10.028, 23.37], [9.155, 10.027, 21.973], [0.025, 8.428, 19.851], [2.418, 6.562, 17.946], [6.43, 3.027, 21.767], [4.102, 1.468, 18.424], [8.002, 5.031, 16.514], [5.833, 0.114, 17.918], [7.678, 3.025, 23.356], [3.586, 8.278, 23.786], [5.017, 4.78, 22.251], [1.274, 6.446, 19.669], [6.673, 6.64, 19.609], [1.183, 3.022, 21.788], [3.901, 3.029, 21.971], [9.73, 1.219, 18.407], [3.834, 7.895, 18.479], [5.312, 8.265, 19.973], [5.016, 8.282, 22.248], [5.018, 1.28, 22.25], [3.344, 1.15, 16.474], [1.142, 8.28, 23.747], [8.824, 4.775, 23.788], [9.847, 8.536, 16.667], [10.271, 8.278, 22.272], [0.391, 2.94, 18.189], [0.065, 1.072, 20.181], [1.669, 9.641, 15.184], [1.142, 1.28, 23.747], [8.828, 1.275, 23.789], [5.244, 6.403, 18.13], [9.156, 6.528, 21.978], [3.585, 4.78, 23.785], [3.773, 8.549, 16.445], [1.712, 6.712, 15.139], [2.638, 1.345, 19.915], [9.088, 5.222, 15.037], [7.898, 8.437, 19.813], [9.11, 6.987, 14.665], [0.865, 0.025, 17.865], [2.436, 10.175, 16.663], [10.463, 4.589, 16.057], [5.963, 7.451, 15.374], [2.592, 5.065, 13.008], [5.405, 9.81, 14.837], [3.889, 7.863, 13.77], [3.284, 9.911, 18.462], [7.025, 1.433, 17.09], [5.593, 0.88, 13.682], [2.531, 8.121, 20.009], [4.63, 4.86, 15.756], [7.75, 9.169, 15.519], [9.259, 8.003, 18.308], [2.523, 4.677, 16.453], [8.305, 10.422, 17.593], [1.024, 7.762, 12.924], [2.404, 6.834, 13.476]]}, "structure_after_r2SCAN": {"cell_angstrom": [10.5, 10.5, 29.0], "elements": "Si Si Si O O Si O Si O O O O O Si O Si O Si O O O Si O O Si O O O O O Si Si Si O Si Si O Si O O O O Si O Si O O O O O Si Si O O O Si Si O O O Si O O Si O O O O O O O O Hf O O O Hf O O O O O O O O O O O Hf Hf O O O O Hf O Hf Hf Hf Hf Hf O O O O Hf O Hf O Hf Hf O O O O Hf O O Hf O Hf Hf Hf O O Hf Hf O Hf Hf O O O O Hf O O O O O O O O O O O Ti O O O Ti O O O O O O Ti Ti O O Pm Ti Pm O O Ti", "tags": "10000010011110101010001000001111110011000001101000111111111011110110100012221221221222211111122111212121121212221121112221122111221221211122122111111111111111111111111", "positions_angstrom": [[6.084, 6.391, 11.075], [4.351, 6.326, 8.793], [2.448, 8.462, 7.945], [2.838, 4.144, 6.104], [7.627, 9.33, 5.247], [5.653, 1.527, 7.694], [5.057, 0.872, 9.015], [7.677, 0.293, 5.941], [6.146, 0.677, 6.375], [9.731, 1.862, 12.466], [8.012, 4.551, 13.96], [4.533, 6.229, 10.441], [6.232, 7.816, 11.852], [7.079, 5.138, 6.047], [9.431, 9.901, 11.675], [1.261, 4.443, 6.354], [2.013, 4.535, 10.472], [0.442, 7.311, 6.295], [4.639, 9.424, 10.654], [1.574, 8.473, 6.561], [0.241, 3.421, 5.553], [9.214, 2.897, 5.87], [8.586, 2.972, 17.462], [8.537, 1.519, 5.21], [8.112, 7.9, 5.877], [5.745, 7.101, 8.635], [7.882, 7.853, 7.498], [10.353, 6.924, 7.746], [10.22, 3.38, 10.102], [1.3, 0.32, 12.571], [0.086, 7.474, 9.239], [8.814, 9.891, 10.204], [7.078, 4.023, 12.748], [0.033, 6.052, 10.005], [7.291, 6.694, 8.487], [4.309, 4.074, 6.783], [7.228, 9.582, 10.141], [4.772, 8.711, 15.102], [3.362, 9.729, 8.292], [4.557, 2.524, 7.095], [8.149, 4.062, 5.485], [8.451, 0.153, 7.359], [8.473, 1.536, 8.227], [9.483, 8.578, 9.552], [3.917, 10.455, 9.645], [7.405, 5.312, 7.639], [1.506, 8.255, 9.262], [3.285, 7.091, 7.859], [7.002, 2.208, 8.297], [9.685, 7.836, 5.442], [6.124, 9.326, 11.292], [9.68, 3.258, 11.647], [7.452, 6.33, 10.083], [0.212, 4.264, 12.457], [8.131, 3.658, 11.568], [10.186, 0.336, 12.742], [2.607, 1.15, 12.11], [9.055, 0.898, 9.608], [3.933, 0.873, 13.004], [4.376, 4.826, 8.217], [1.828, 4.224, 12.069], [6.16, 5.224, 12.175], [2.323, 2.719, 12.307], [0.666, 4.596, 9.554], [0.984, 4.418, 7.974], [2.859, 0.797, 10.526], [6.448, 10.446, 12.429], [9.368, 2.627, 7.467], [9.704, 10.152, 14.149], [7.318, 6.586, 5.312], [1.026, 5.926, 5.717], [5.529, 4.662, 5.857], [6.901, 10.564, 19.683], [4.014, 6.948, 21.981], [6.502, 1.702, 23.74], [4.015, 10.448, 21.983], [1.811, 3.62, 19.775], [6.544, 6.948, 21.784], [1.297, 6.944, 21.805], [5.62, 5.19, 20.209], [6.501, 5.199, 23.738], [3.702, 1.694, 23.801], [2.62, 5.358, 20.096], [8.942, 8.696, 23.804], [1.256, 5.195, 23.761], [6.502, 8.704, 23.734], [9.271, 3.441, 21.989], [5.439, 1.756, 20.146], [6.723, 3.59, 19.712], [0.413, 8.487, 14.838], [3.182, 3.603, 18.186], [10.59, 5.073, 20.072], [10.259, 6.774, 18.283], [6.544, 10.455, 21.78], [2.553, 6.945, 23.384], [7.079, 1.374, 15.343], [9.574, 4.846, 17.988], [6.221, 6.182, 16.518], [10.389, 1.693, 22.284], [1.722, 10.434, 19.775], [7.794, 10.446, 23.368], [8.013, 1.768, 19.682], [1.298, 10.446, 21.803], [5.92, 3.088, 17.884], [7.725, 7.646, 17.74], [2.553, 3.444, 23.384], [6.158, 2.756, 13.148], [10.386, 5.193, 22.286], [7.905, 5.199, 19.184], [7.794, 6.946, 23.371], [2.553, 10.445, 23.385], [9.271, 10.444, 21.987], [0.123, 8.83, 19.866], [2.524, 6.952, 17.976], [6.546, 3.444, 21.781], [4.186, 1.869, 18.405], [8.084, 5.374, 16.475], [5.928, 0.5, 17.926], [7.794, 3.442, 23.37], [3.702, 8.695, 23.8], [5.133, 5.198, 22.265], [1.376, 6.847, 19.694], [6.784, 7.034, 19.634], [1.298, 3.439, 21.802], [4.017, 3.446, 21.985], [9.827, 1.611, 18.412], [3.94, 8.3, 18.52], [5.422, 8.695, 19.994], [5.132, 8.699, 22.262], [5.134, 1.698, 22.264], [3.436, 1.494, 16.458], [1.257, 8.697, 23.761], [8.94, 5.192, 23.802], [9.914, 8.883, 16.657], [10.387, 8.696, 22.286], [0.458, 3.34, 18.225], [0.166, 1.476, 20.188], [1.722, 9.944, 15.217], [1.258, 1.697, 23.761], [8.944, 1.692, 23.803], [5.355, 6.823, 18.18], [9.272, 6.945, 21.992], [3.7, 5.197, 23.799], [3.89, 8.887, 16.473], [1.828, 6.998, 15.186], [2.749, 1.749, 19.918], [9.178, 5.504, 15.015], [8.0, 8.844, 19.817], [9.203, 7.265, 14.663], [0.959, 0.417, 17.872], [2.519, 10.53, 16.664], [10.574, 4.964, 16.081], [6.137, 7.83, 15.434], [2.596, 5.265, 13.011], [5.496, 10.124, 14.872], [4.015, 8.103, 13.836], [3.378, 10.309, 18.463], [7.13, 1.789, 17.058], [5.637, 1.05, 13.62], [2.629, 8.53, 20.031], [4.656, 5.372, 15.812], [7.869, 9.543, 15.589], [9.363, 8.383, 18.329], [2.599, 5.141, 16.561], [8.404, 10.805, 17.565], [1.165, 8.003, 12.977], [2.53, 7.05, 13.518]]}, "notes_on_the_results": {"known_limit": "Where our DFT code holds a lanthanide's 4f shell in the core, it uses pslibrary's PAW files with an added f projector. That projector was set by agreement with VASP, so a repeat in VASP isn't wholly independent. "}, "run_times": ["melt and quench of 2 cells with the learned potential PET-MAD, 64 runs (167 atoms): 2,032 to 8,424 s each on 4 vCPUs (AMD EPYC, Intel Xeon).", "r²SCAN relaxation in our DFT code, 128 runs (167 atoms): 123 to 1,285 s each on 16 vCPUs (AMD EPYC, Intel Xeon).", "HSE06 single point in our DFT code, 4 runs (167 atoms): 502 to 1,219 s each on 16 vCPUs (AMD EPYC, Intel Xeon)."]}